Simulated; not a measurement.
{"formula": "AgInSe2", "space_group": "I-42d", "property": "shifts of the vibrations at Γ with pressure", "method": {"name": "harmonic modes at Γ, from force constants by displacements in r²SCAN+rVV10, in cells with 1% less and more volume, with the shape and atoms relaxed", "program": "The DFT code, with our own scripts for the modes and their slopes", "known_error": "In our tests on 14 insulators without moments, half of 62 measured slopes, all under 10 cm⁻¹ per GPa, were met within 0.4, and nine in ten within 1.1."}, "notes": ["A Grüneisen parameter is −d ln ν/d ln V, and a slope is that times the frequency over the bulk modulus, both at zero pressure and 0 K.", "Under 50 cm⁻¹ neither a Grüneisen parameter nor a slope counts as a value, since a small error in the forces can change them much.", "In our tests, two codes' Grüneisen parameters differed by up to 0.15 for lines above 170 cm⁻¹, and mostly by up to 0.4 for those from 90 to 150, and none under 90 was compared. For a line near 90 cm⁻¹ that pressure softens fast, they were −5.9 and −4.4.", "Polar modes are taken at their transverse frequencies.", "The remaining notes are on the crystal's structure and ground state.", "r²SCAN+rVV10 puts Cu's and Ag's filled d levels too high, so such a compound's gap is typically 0.6 to 1.1 eV too narrow, and can close."], "caution": "Some of these results are doubtful; see the notes after them.", "structure": {"cell": {"a": 6.117, "c": 11.803}, "sites": [["Ag", "4a", 0, 0, 0], ["In", "4b", 0, 0, 0.5], ["Se", "8d", 0.2555, 0.25, 0.125]], "relaxed_in": "r²SCAN+rVV10", "starting_structure": "a measured one from the Crystallography Open Database"}, "values": {"highest_mode_slope_cm-1_per_GPa": 6.1, "highest_mode_gruneisen_parameter": 1.56, "least_gruneisen_parameter_of_modes_from_50_cm-1": -1.0, "modes": [{"frequency_cm-1": 18, "symmetry": "E", "allowed_in": "Raman and infrared", "gruneisen_parameter": null, "slope_cm-1_per_GPa": null, "kinetic_energy_and_motion": "Ag 64%, Se 28%"}, {"frequency_cm-1": 42, "symmetry": "B2", "allowed_in": "Raman and infrared", "gruneisen_parameter": null, "slope_cm-1_per_GPa": null, "kinetic_energy_and_motion": "Ag 46%, In 33%, Se 21%"}, {"frequency_cm-1": 51, "symmetry": "B1", "allowed_in": "Raman", "gruneisen_parameter": -0.4, "slope_cm-1_per_GPa": -0.3, "kinetic_energy_and_motion": "Ag 66%, Se 17%, In 17%"}, {"frequency_cm-1": 61, "symmetry": "E", "allowed_in": "Raman and infrared", "gruneisen_parameter": -1.0, "slope_cm-1_per_GPa": -1.1, "kinetic_energy_and_motion": "In 52%, Se 27%, Ag 21%"}, {"frequency_cm-1": 113, "symmetry": "E", "allowed_in": "Raman and infrared", "gruneisen_parameter": 2.1, "slope_cm-1_per_GPa": 4.3, "kinetic_energy_and_motion": "Ag 57%, In 28%; stretches Ag–Se"}, {"frequency_cm-1": 128, "symmetry": "B1", "allowed_in": "Raman", "gruneisen_parameter": 1.2, "slope_cm-1_per_GPa": 2.9, "kinetic_energy_and_motion": "In 47%, Ag 33%, Se 20%"}, {"frequency_cm-1": 146, "symmetry": "B2", "allowed_in": "Raman and infrared", "gruneisen_parameter": 2.2, "slope_cm-1_per_GPa": 5.9, "kinetic_energy_and_motion": "Se 67%, Ag 26%; stretches Ag–Se"}, {"frequency_cm-1": 151, "symmetry": "A2", "allowed_in": "neither Raman nor infrared", "gruneisen_parameter": 1.9, "slope_cm-1_per_GPa": 5.2, "kinetic_energy_and_motion": "Se 100%; stretches Ag–Se"}, {"frequency_cm-1": 156, "symmetry": "E", "allowed_in": "Raman and infrared", "gruneisen_parameter": 2.5, "slope_cm-1_per_GPa": 7.0, "kinetic_energy_and_motion": "Se 69%, Ag 28%; stretches Ag–Se"}, {"frequency_cm-1": 167, "symmetry": "A1", "allowed_in": "Raman", "gruneisen_parameter": 1.5, "slope_cm-1_per_GPa": 4.8, "kinetic_energy_and_motion": "Se 100%"}, {"frequency_cm-1": 191, "symmetry": "A2", "allowed_in": "neither Raman nor infrared", "gruneisen_parameter": 1.19, "slope_cm-1_per_GPa": 4.2, "kinetic_energy_and_motion": "Se 100%; stretches In–Se"}, {"frequency_cm-1": 199, "symmetry": "E", "allowed_in": "Raman and infrared", "gruneisen_parameter": 1.45, "slope_cm-1_per_GPa": 5.3, "kinetic_energy_and_motion": "Se 52%, In 47%; stretches In–Se"}, {"frequency_cm-1": 205, "symmetry": "B1", "allowed_in": "Raman", "gruneisen_parameter": 1.53, "slope_cm-1_per_GPa": 5.8, "kinetic_energy_and_motion": "Se 63%, In 36%; stretches In–Se"}, {"frequency_cm-1": 210, "symmetry": "B2", "allowed_in": "Raman and infrared", "gruneisen_parameter": 1.45, "slope_cm-1_per_GPa": 5.6, "kinetic_energy_and_motion": "Se 70%, In 29%; stretches In–Se"}, {"frequency_cm-1": 212, "symmetry": "E", "allowed_in": "Raman and infrared", "gruneisen_parameter": 1.56, "slope_cm-1_per_GPa": 6.1, "kinetic_energy_and_motion": "Se 68%, In 32%; stretches In–Se"}], "bulk_modulus_GPa": 54, "percent_change_of_axes_for_1_percent_of_volume": {"a": 0.31, "c": 0.38}}, "measured": ["The measured highest infrared-active phonon that isn't an LO mode is 219 cm⁻¹, the highest seen with light polarised across c, at room temperature, by far-infrared reflectivity, on a single crystal (Nikolic et al., Fizika, 1978).", "A measured frequency includes anharmonicity, which a harmonic one leaves out, and a mode that the measurement doesn't see can lie higher.", "Measured: bulk modulus 42 GPa (chalcopyrite)."], "ground_state": {"method": "r²SCAN+rVV10", "program": "dft", "energy_above_hull_meV_per_atom": 0, "magnetic_order": "none"}, "notes_on_the_results": {"notes": ["The lowest frequency is too near zero to tell whether the crystal would distort, since for such a vibration a real one under 20 cm⁻¹ can't be told from an imaginary one.", "A separate calculation of its harmonic spectrum, by frozen waves, found no imaginary mode at its own wavevectors."]}, "run_times": {"this_property": ["r²SCAN+rVV10 relaxation in a fixed cell, 7 runs (8 atoms, 200 k-points): from 6 s to 14 s (both of those: 1 step) on 16 vCPUs, summing to 74 s.", "r²SCAN+rVV10 finite-difference Γ-point phonons with their ground state, 4 runs (8 atoms): from 80 s (200 k-points) to 4.5 min (800 k-points) on 16 vCPUs (AMD EPYC), summing to 14 min.", "Together these used 4.0 vCPU-hours."]}}